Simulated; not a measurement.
{"series": "Crystals of Ti with 3 ligands bound by 1 N, 1 ligand bound by 2 N", "what_changes": "the ligands, or the crystal's form", "about": "These values are gathered from the members' own records, and the series may have further members that aren't given here. A pair of members is compared in the methods that have both. The methods disagree on it if two put it in opposite orders, each by more than any stated margin, and it's otherwise too close to tell if one is within that margin. Signs are counted likewise. A percentage is null where the mean size is within the margin. Agreement between methods doesn't show that they're right.", "quantities": [{"quantity": "the static energy of sublimation, in kJ/mol", "methods_and_checks": ["Plane-wave PAW DFT in VASP 6.6.1, at 520 eV, without spin–orbit coupling. rev-vdW-DF2 relaxed the crystal, with its cell and in its starting symmetry unless a mode at Γ proved clearly unstable, and the free molecule. r²SCAN-D4, r²SCAN+rVV10 and, in all but the dearest crystals, PBE0-D4 are single points on those structures. The compound is taken to stay this crystal and to evaporate whole: melting, other crystal forms, the loss of a ligand and decomposition weren't calculated, so a value doesn't show that it can be sublimed. In a check against measurements, rev-vdW-DF2 met our marks for enthalpies and temperatures, but missed our mark for changes between like compounds. They're mostly halides, carbonyls, cyclopentadienyls and β-diketonates, with no amide or alkoxide. Some vibrations, single points and gases' shapes were redone after its first scores. On 69 measured crystals the enthalpy's mean error was 13% in rev-vdW-DF2, 13% in r²SCAN-D4, 19% in r²SCAN+rVV10 and 11% in PBE0-D4, with biases of +8%, +3%, +17% and +3%. Part of that is the measurements', as two of one compound differ by 13% on average, in the 39 that have several. In rev-vdW-DF2 the change between 92 like pairs was off by 14 kJ/mol (81% of its mean size), with the right sign in 40 of the 53 changes of 10 kJ/mol or more. On 29, the kelvins at which a measured pressure is reached were off by 8%, 12%, 8% and 12%, in that order of methods, and the pressures by a mean 1.0, 1.6, 1.0 and 1.7 powers of ten. For the 16 metal-organics, hypothetical packings included, log10 of the calculated pressure over the measured one averaged +1.2, +1.9, +0.1 and +2.4, and 9 M(acac)3's entropies of sublimation were 12 to 20% too high, which r²SCAN+rVV10's high enthalpies offset. Hypothetical packings were off by 24% in 25 enthalpies and 15% in 6 temperatures, in rev-vdW-DF2. The worst temperature, ZrBr4's, was off by -44%."], "members": [{"member": "Ti(C15H28N3)(NMe2)3 (C15H28N3 is CN(C)C(=NC1CCCCC1)[N-]C1CCCCC1; NMe2 is C[N-]C) in P2_1/c, COD 4067590", "rev-vdW-DF2": 143.7, "r²SCAN-D4": 124.9, "r²SCAN+rVV10": 149.1, "PBE0-D4": 114.8}, {"member": "Ti(C11H20N3)(iPr-guan)(NMe2)2 (C11H20N3 is CC(C)(C)n1ccn(C(C)(C)C)c1=[N-]; iPr-guan is CC(C)N=C(N(C)C)[N-]C(C)C; NMe2 is C[N-]C) in P2_12_12_1, COD 4344723", "rev-vdW-DF2": 148.4, "r²SCAN-D4": 127.9, "r²SCAN+rVV10": 152.9, "PBE0-D4": 118.4}], "agreement": {"margin": 2.0, "all methods": {"on_each_member's_sign": {"agree": 2, "disagree": 0}, "on_each_pair's_order": {"agree": 1, "disagree": 0}}, "r²SCAN-D4 against rev-vdW-DF2": {"on_each_member's_sign": {"agree": 2, "disagree": 0}, "on_each_pair's_order": {"agree": 1, "disagree": 0}, "mean_difference": -19.6, "mean_absolute_difference_as_percent_of_the_mean_size": 13.5, "mean_absolute_difference_in_changes_between_members_as_percent_of_their_mean_size": 36.2}, "r²SCAN+rVV10 against rev-vdW-DF2": {"on_each_member's_sign": {"agree": 2, "disagree": 0}, "on_each_pair's_order": {"agree": 1, "disagree": 0}, "mean_difference": 4.95, "mean_absolute_difference_as_percent_of_the_mean_size": 3.4, "mean_absolute_difference_in_changes_between_members_as_percent_of_their_mean_size": 19.1}, "PBE0-D4 against rev-vdW-DF2": {"on_each_member's_sign": {"agree": 2, "disagree": 0}, "on_each_pair's_order": {"agree": 1, "disagree": 0}, "mean_difference": -29.4, "mean_absolute_difference_as_percent_of_the_mean_size": 20.2, "mean_absolute_difference_in_changes_between_members_as_percent_of_their_mean_size": 23.4}}}]}